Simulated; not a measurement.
{"formula": "K2Hg2TeO6", "space_group": "C2/m", "property": "relaxed structure and formation energy", "method": {"name": "r²SCAN", "program": "our DFT code", "known_error": "On oxides and halides in our tests, it missed measured formation enthalpies by 0.07 eV per atom and volumes by 1% on average. Its competing phases and elements may have used any of our builds. Put on one zero, their energies agreed within 0.13 meV per atom in nine of ten, but about one magnetic run in fifty ended in another state."}, "notes": ["A learned potential took the relaxation's first steps, and DFT finished it. No distortion of lower symmetry was looked for, except any that an order of spins or orbitals brings, so the crystal may be unstable against one.", "The values with spin–orbit coupling rest on a further run, with no atom moved. All the others leave it out. In our tests on six compounds, our DFT code and VASP differed by 0.01 eV per atom on average in the coupling's effect on the formation energy.", "The hull is built from a list of measured and predicted phases of these elements, in the same method. Most of those were relaxed by a learned potential and then loosely by DFT, which in a few left the potential's cell as it was.", "A label such as O1 counts that element's sites, in the structure's order.", "Our list of phases has no other structure of this formula, so none was compared."], "structure": {"cell": {"a": 6.073, "b": 9.793, "c": 6.583, "beta": 112.28}, "sites": [["K", "4g", 0, 0.1831, 0], ["Hg", "4h", 0, 0.334, 0.5], ["Te", "2c", 0, 0, 0.5], ["O", "4i", 0.2134, 0, 0.3356], ["O", "8j", 0.1936, 0.1415, 0.6934]], "relaxed_in": "r²SCAN", "before_relaxation": {"source": "a calculated one from the Alexandria database", "space_group": "C2/m", "cell": {"a": 6.202, "b": 9.915, "c": 6.697, "beta": 112.4}, "sites": [["K", "4g", 0, 0.1822, 0], ["Hg", "4h", 0, 0.3336, 0.5], ["Te", "2c", 0, 0, 0.5], ["O", "4i", 0.2149, 0, 0.3379], ["O", "8j", 0.1909, 0.1414, 0.6954]]}}, "values": {"formation_energy_eV_per_atom": -1.101, "energy_above_hull_meV_per_atom": 37, "cohesive_energy_eV_per_atom": 3.1, "band_gap_eV": 1.02, "gap_is_direct": true, "least_direct_gap_eV": 1.02, "density_g_per_cm3": 6.44, "volume_Å3_per_atom": 16.47, "magnetic_order": "none", "formation_energy_with_spin_orbit_eV_per_atom": -1.09, "band_gap_with_spin_orbit_eV": 1.0, "least_direct_gap_with_spin_orbit_eV": 1.0, "dimensions_of_bonding": 3, "is_polar": false, "nearest_neighbours_Å": {"Te–O": 1.95, "Hg–O": 2.33, "K–O": 2.72}, "neighbours": {"K": "6 O (2 at 2.72 and 4 at 2.76 Å)", "Hg": "6 O (4 at 2.33 and 2 at 2.63 Å)", "Te": "6 O (4 at 1.95 and 2 at 1.98 Å) [TeO₆ octahedron]", "O1": "1 Te at 1.98 Å, 2 Hg at 2.33 Å and 2 K at 2.76 Å", "O2": "1 Te at 1.95 Å, 2 Hg at 2.33 and 2.63 Å and 2 K at 2.72 and 2.76 Å"}, "shortest_distances_of_other_pairs_Å": {"Hg–Hg": 3.25, "K–K": 3.31, "K–Hg": 3.54}, "lowest_mixture_of_other_formulas": [{"formula": "K2TeO4", "space_group": "C2/c", "share_of_atoms": 0.636, "formation_energy_eV_per_atom": -1.558, "structure_is_from": "our own calculations"}, {"formula": "HgO", "space_group": "Pnma", "share_of_atoms": 0.364, "formation_energy_eV_per_atom": -0.403, "structure_is_from": "the Materials Project"}], "energy_above_that_mixture_meV_per_atom": 37}, "notes_on_the_results": {"notes": ["Through its 6 O, Hg shares edges with 3 Hg and 3 Te. Through its 6 O, Te shares edges with 6 Hg. That count leaves out K.", "The formation energy is relative to bcc K, solid Hg, trigonal Te and O₂ molecules.", "No moments survive from a start with parallel spins.", "The band gap is direct, at Γ.", "At its size, the gap in r²SCAN is typically 20 to 40% too narrow, by our tests, and can be under half the real one."]}, "run_times": {"relaxation_and_ground_state": ["The learned potential PET-MAD, first guess at the structure, which DFT may not use (11 atoms): 10 s on 4 vCPUs (AMD EPYC).", "Our DFT code, r²SCAN single point, 3 runs (11 atoms): from 13 s (32 k-points) to 30 s (63 k-points, spin-polarised) on 4 vCPUs (Intel Xeon), summing to 59 s.", "Our DFT code, r²SCAN relaxation (11 atoms, 63 k-points, 5 steps): 29 s on 4 vCPUs (Intel Xeon).", "Our DFT code, r²SCAN single point with band energies (11 atoms, 63 k-points, bands at 118 k-points): 20 s on 16 vCPUs (Intel Xeon).", "Our DFT code, r²SCAN single point with band energies (11 atoms, 63 k-points, bands at 5 k-points): 8 s on 4 vCPUs (Intel Xeon).", "Our DFT code, r²SCAN+SOC single point with band energies (11 atoms, 32 k-points, bands at 9 k-points): 5 s on 16 vCPUs (AMD EPYC).", "Together these used 14 vCPU-minutes."]}}